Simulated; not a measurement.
{"formula": "Er2Mg2Ru", "space_group": "I4/mmm", "property": "surface energy and work function", "of": {"face": "(1 0 3)", "termination": "Mg, with Er at 0.40 Å beneath it as cut"}, "method": {"name": "r²SCAN on a slab", "program": "our DFT code", "known_error": "In our r²SCAN tests, work functions were 0.2 eV too low on average and up to 0.7 (37 faces of 16 crystals), and five elements' mean surface energies within 21% of measurement; compounds' are untested."}, "notes": ["The surface stress is rough: in our test on one face of a metal, it went from 0.8 to 1.9 N/m with the mesh and the thickness.", "The slab is bare and stoichiometric. A learned potential (PET-OMat) chose its cut and starting positions, from which r²SCAN relaxed it, with its middle held. A reconstruction may have been missed, and no other thickness was tried.", "The remaining notes are on the crystal's structure and ground state.", "Er is calculated as trivalent, with its 4f electrons held in the core, so their moment and levels are left out. Its PAW file is pslibrary's, regenerated with an added f projector that was set by agreement with VASP."], "values": {"surface_energy_J_per_m2": 1.3, "work_function_eV": 3.4, "tensile_surface_stress_averaged_over_directions_N_per_m": 0.6, "outer_atoms_move_out_from_slab_middle_A": {"Mg": -0.05}}, "structure": {"cell": {"a": 3.38, "c": 20.193}, "sites": [["Er", "4e", 0, 0, 0.4201], ["Mg", "4e", 0, 0, 0.2021], ["Ru", "2a", 0, 0, 0]], "relaxed_in": "r²SCAN", "starting_structure": "a calculated one from the Materials Project", "slab": {"atoms": 25, "thickness_A": 15.1, "surface_cell": {"a": 3.38, "b": 11.42, "gamma": 98.5}}}, "ground_state": {"method": "r²SCAN", "program": "our DFT code", "energy_above_hull_meV_per_atom": 0, "magnetic_order_without_4f_moments": "none"}, "notes_on_the_results": {"notes": ["The cut breaks 10.5 Er–Mg (3.44 Å), 10.5 Er–Ru (2.88 Å), 10.5 Mg–Mg (3.07 to 3.38 Å) and 7.9 Er–Er (3.23 to 3.38 Å) bonds per nm², for the two new faces together.", "Another cut of this face gives 1.25 J/m²."]}, "run_times": {"this_property": ["The learned potential PET-OMat, first guess at the structure, which DFT may not use (5 atoms): 10 s on 4 vCPUs (AMD EPYC).", "The learned potential PET-OMat, screening and relaxations of candidate slabs, 3 runs (at most 112 atoms): from 32 s (1 face) to 2.7 min (14 faces) on 16 vCPUs, summing to 3.8 min.", "Our DFT code, r²SCAN relaxation in a fixed cell, 6 runs (cell with vacuum): from 10 s (10 atoms, 121 k-points, 4 steps) to 3.7 min (50 atoms, 24 k-points, 6 steps) on 16 vCPUs, summing to 10 min.", "Our DFT code, r²SCAN single point, 5 runs: from 30 s (10 atoms, 256 k-points, cell with vacuum) to 95 s (5 atoms, 1,920 k-points) on 4 vCPUs (Intel Xeon), summing to 5.0 min.", "Our DFT code, r²SCAN single point, 6 runs: from 24 s (10 atoms, 880 k-points) to 4.2 min (50 atoms, 40 k-points, cell with vacuum) on 16 vCPUs, summing to 11 min.", "Together these used 7.0 vCPU-hours.", "These runs were for 6 cuts of its faces together."]}}